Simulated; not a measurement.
{"formula": "EuS", "space_group": "Fm-3m", "property": "the elastic constants, and the bulk, shear and Young's moduli", "method": {"name": "small strains, starting from the crystal as relaxed in BEEF-vdW", "program": "VASP 6.6.1", "run_in": "BEEF-vdW", "as_run": ["VASP strained the relaxed crystal, in BEEF-vdW."], "in_general": "The cell is strained slightly along each independent direction, its atoms are relaxed, and the elastic constants are read from the stresses, in the ground state's own method and magnetic order. The moduli are Hill's means for a dense polycrystal at 0 K. They say how a perfect crystal gives at first, and nothing of when it yields or breaks. Our DFT code, VASP or ABINIT gives the forces and stresses, and our own scripts fit the constants to them. Outside our DFT code they also relax the atoms, and they correct VASP's stress for its cutoff.", "caveats": ["The ground state's runs didn't search the filling of the open d or f shell, so a state of lower energy, perhaps with a gap, may have been missed."]}, "notes": ["VASP strained the relaxed crystal, in BEEF-vdW."], "structure": {"cell": {"a": 5.947}, "sites": [["Eu", "4a", 0, 0, 0], ["S", "4b", 0.5, 0.5, 0.5]], "relaxed_in": "BEEF-vdW", "starting_structure": "a measured one from the Crystallography Open Database"}, "values": {"bulk_modulus_in_GPa": 46, "shear_modulus_in_GPa": 36, "Young's_modulus_in_GPa": 86}, "notes_on_the_results": {"notes": ["Elastic constants in GPa (atoms relaxed under strains of about 2%): C₁₁ = 119, C₁₂ = 9.9, C₄₄ = 27.3.", "A polycrystal, by Hill's mean: bulk modulus 46.2 GPa, shear modulus 36.1 GPa, Young's modulus 85.9 GPa, Poisson's ratio 0.19."]}, "run_times": {"this_calculation": ["The learned potential PET-OMat, finite-difference Hessian to precondition DFT's relaxation, 3 runs (2 atoms): 1 s each on 4 vCPUs (AMD EPYC), summing to 3 s.", "VASP, BEEF-vdW relaxation in a fixed cell for the elastic constants, 3 runs (2 atoms, 20×20×20 k-mesh, spin-polarised, 1 step): 2.8 to 5.3 min each on 16 vCPUs, summing to 13 min.", "Together these used 3.5 vCPU-hours."]}}